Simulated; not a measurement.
{"formula": "CsCrP2Se7", "space_group": "C2", "property": "relaxed structure and formation energy", "method": {"name": "r²SCAN+rVV10", "program": "dft"}, "notes": ["A learned potential took the relaxation's first steps, and DFT finished it. No distortion of lower symmetry was looked for, except any that an order of spins or orbitals brings, so the crystal may be unstable against one.", "The hull is built from a list of measured and predicted phases of these elements, in the same method. Most of those were relaxed by a learned potential and then loosely by DFT, which in a few left the potential's cell as it was.", "In our tests the cohesive energies of 22 transition metals missed by 0.4 eV per atom on average, and a compound carries its elements' errors in proportion.", "A label such as Se1 counts that element's sites, in the structure's order.", "Our list of phases has no other structure of this formula, so none was compared.", "Its gap is called direct or indirect in the zone of the magnetic cell, which is twice as large as the crystal's primitive cell and folds its bands.", "Without a U, the gap in r²SCAN+rVV10 of a compound with moments on an open d shell can be several times too narrow.", "r²SCAN+rVV10 can choose the wrong magnetic order, or give one to a crystal that really has none."], "structure": {"cell": {"a": 9.108, "b": 10.057, "c": 6.92, "beta": 97.65}, "sites": [["Cs", "2a", 0, 0, 0], ["Cr", "2b", 0, 0.5835, 0.5], ["P", "4c", 0.2005, 0.2339, 0.5754], ["Se", "2b", 0, 0.0952, 0.5], ["Se", "4c", 0.1405, 0.4121, 0.7255], ["Se", "4c", 0.1551, 0.6077, 0.2233], ["Se", "4c", 0.1791, 0.7545, 0.6759]], "relaxed_in": "r²SCAN+rVV10", "before_relaxation": {"source": "a calculated one from the Open Quantum Materials Database", "space_group": "C2", "cell": {"a": 9.218, "b": 10.241, "c": 7.247, "beta": 97.24}, "sites": [["Cs", "2a", 0, 0, 0], ["Cr", "2b", 0, 0.5875, 0.5], ["P", "4c", 0.2005, 0.2395, 0.572], ["Se", "2b", 0, 0.1024, 0.5], ["Se", "4c", 0.1425, 0.4197, 0.7127], ["Se", "4c", 0.1553, 0.6128, 0.2359], ["Se", "4c", 0.1735, 0.7546, 0.6678]]}}, "values": {"formation_energy_eV_per_atom": -0.546, "energy_above_hull_meV_per_atom": 0, "cohesive_energy_eV_per_atom": 3.32, "band_gap_eV": 1.73, "gap_is_direct": true, "least_direct_gap_eV": 1.73, "density_g_per_cm3": 4.23, "volume_Å3_per_atom": 28.56, "magnetic_order": "antiferromagnetic", "kind_of_order_is_decided_in_this_method": true, "net_moment_μB_per_formula_unit": 0.0, "dimensions_of_bonding": 3, "is_polar": true, "nearest_neighbours_Å": {"P–Se": 2.18, "Cr–Se": 2.54, "Cs–Se": 3.59}, "neighbours": {"Cs": "12 Se at 3.59 to 4.40 Å [2 more Se at 4.80 Å]", "Cr": "6 Se (2 at 2.54, 2 at 2.55 and 2 at 2.56 Å) [CrSe₆ octahedron, angles 84 to 104°]", "P": "4 Se (1 at 2.18, 2 at 2.19 and 1 at 2.30 Å)", "Se1": "2 P at 2.30 Å (105° apart) and 2 Cs at 3.59 Å", "Se2": "1 P at 2.18 Å, 1 Cr at 2.55 Å (P–Se–Cr 114°) and 1 Cs at 3.67 Å", "Se3": "1 P at 2.19 Å, 1 Cr at 2.54 Å (P–Se–Cr 86°) and 2 Cs at 3.84 and 4.40 Å", "Se4": "1 P at 2.19 Å, 1 Cr at 2.56 Å (P–Se–Cr 85°) and 2 Cs at 3.84 and 4.29 Å"}, "shortest_distances_of_other_pairs_Å": {"Cs–P": 4.35}, "lowest_mixture_of_other_formulas": [{"formula": "CrPSe4", "space_group": "C2/m", "share_of_atoms": 0.545, "formation_energy_eV_per_atom": -0.424, "structure_is_by_analogy": true}, {"formula": "CsPSe3", "space_group": "P3_121", "share_of_atoms": 0.455, "formation_energy_eV_per_atom": -0.675, "structure_is_by_analogy": true}], "energy_above_that_mixture_meV_per_atom": -8}, "notes_on_the_results": {"notes": ["Through its 6 Se, Cr shares edges with 2 P, and corners with 2 P. Through its 4 Se, P shares an edge with 1 Cr, and corners with 1 Cr and 1 P (P–Se–P 105°). That count leaves out Cs.", "The formation energy is relative to bcc Cs, antiferromagnetic bcc Cr, black P (measured enthalpies usually start from red P or else from white P, which lies higher) and trigonal Se."], "on_the_method": {"known_error": "On compounds with a large volume per atom in our tests, it missed measured formation enthalpies by 0.06 eV per atom and volumes by 1.7% on average. Its competing phases and elements may have used any of our builds. Put on one zero, their energies agreed within 0.13 meV per atom in nine of ten, but about one magnetic run in fifty ended in another state."}}, "run_times": {"relaxation_and_ground_state": ["The learned potential PET-OMat, first guess at the structure, which DFT may not use (11 atoms): 16 s on 4 vCPUs (AMD EPYC).", "r²SCAN+rVV10 single point, 6 runs (11 atoms): from 20 s (24 k-points, light settings) to 43 s (30 k-points, spin-polarised) on 4 vCPUs (Intel Xeon), summing to 2.8 min.", "r²SCAN+rVV10 single point, 7 runs (spin-polarised): from 6 s (22 atoms, 12 k-points, light settings) to 29 s (11 atoms, 128 k-points) on 16 vCPUs, summing to 92 s.", "r²SCAN+rVV10 relaxation, 2 runs (11 atoms, spin-polarised): 11 s (36 k-points, 2 steps) and 18 s (30 k-points, 9 steps) on 16 vCPUs.", "r²SCAN+rVV10 single point with band energies, 2 runs (22 atoms, 4×4×4 k-mesh, spin-polarised): 53 s (bands at 13 k-points) and 75 s (bands at 44 k-points) on 16 vCPUs (Intel Xeon).", "Together these used 79 vCPU-minutes."]}}